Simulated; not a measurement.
{"formula": "Y3Mg3RhCu2", "space_group": "P-62m", "property": "plasma frequency and Fermi velocity", "method": {"name": "r²SCAN", "program": "The DFT code and BoltzTraP2 26.3.1", "known_error": "In our tests on 28 metals, its plasma frequencies missed the measured ones by 13% in the median and were mostly too high, most of all in the magnets Fe and FeSn, at 1.7 and 2.6 times the measured."}, "notes": ["BoltzTraP2 interpolated the bands from 592 irreducible k-points. The sums over the Fermi surface are at 300 K, without spin–orbit coupling. The plasma frequency is Drude's, unscreened. All electrons are taken to have one mean free path λ, which isn't calculated. Correlations that make electrons heavier are left out."], "structure": {"cell": {"a": 7.292, "c": 4.151}, "sites": [["Y", "3f", 0.4077, 0, 0], ["Mg", "3g", 0.7595, 0, 0.5], ["Rh", "1a", 0, 0, 0], ["Cu", "2d", "1/3", "2/3", 0.5]], "relaxed_in": "r²SCAN", "starting_structure": "a calculated one from the Open Quantum Materials Database"}, "values": {"plasma_frequency_eV": 3.35, "rms_fermi_velocity_1e5_m_per_s": 3.12, "resistivity_times_mean_free_path_1e-16_ohm_m2": 15.2, "lowest_plasma_frequency_eV": 2.67, "highest_plasma_frequency_eV": 4.41, "resistivity_times_mean_free_path_along_best_axis_1e-16_ohm_m2": 9.57, "resistivity_times_mean_free_path_along_worst_axis_1e-16_ohm_m2": 21.4}, "ground_state": {"method": "r²SCAN", "program": "dft", "energy_above_hull_meV_per_atom": 32, "magnetic_order": "none"}, "notes_on_the_results": {"notes": ["The plasma frequency is 2.67 eV in the ab plane and 4.41 along c, with a root mean square of 3.35. On their own k-mesh, these sums have 0.94 states per eV and atom at the Fermi level.", "The resistivity times λ is 21.4 × 10⁻¹⁶ Ω m² in the ab plane and 9.57 along c, with a harmonic mean of 15.2."]}, "run_times": {"this_property": ["r²SCAN single point with band energies (9 atoms, 360 k-points, bands at 48 k-points): 24 s on 4 vCPUs (AMD EPYC).", "r²SCAN single point with band energies, 6 runs (9 atoms, 360 k-points): from 14 s (bands at 252 k-points) to 24 s (bands at 592 k-points) on 16 vCPUs, summing to 1.7 min.", "BoltzTraP2, band interpolation and Boltzmann transport, 4 runs (9 atoms, 7 bands): from 3 s (48 irreducible k-points) to 7 s (592 irreducible k-points) on 4 vCPUs (AMD EPYC), summing to 18 s.", "Together these used 29 vCPU-minutes."]}}